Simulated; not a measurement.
{"formula": "BaSrAs6", "space_group": "Cm", "property": "plasma frequency and Fermi velocity", "method": {"name": "r²SCAN+rVV10", "program": "The DFT code and BoltzTraP2 26.3.1", "known_error": "In our tests on 28 metals, its plasma frequencies missed the measured ones by 13% in the median and were mostly too high, most of all in the magnets Fe and FeSn, at 1.7 and 2.6 times the measured."}, "notes": ["BoltzTraP2 interpolated the bands from 2063 irreducible k-points. The sums over the Fermi surface are at 300 K, without spin–orbit coupling. The plasma frequency is Drude's, unscreened. All electrons are taken to have one mean free path λ, which isn't calculated. Correlations that make electrons heavier are left out."], "caution": "Some of these results are doubtful; see the notes after them.", "values": {"plasma_frequency_eV": 0.96, "rms_fermi_velocity_1e5_m_per_s": 3.77, "resistivity_times_mean_free_path_1e-16_ohm_m2": 211, "lowest_plasma_frequency_eV": 0.5, "highest_plasma_frequency_eV": 1.34, "resistivity_times_mean_free_path_along_best_axis_1e-16_ohm_m2": 114, "resistivity_times_mean_free_path_along_worst_axis_1e-16_ohm_m2": 754}, "structure": {"cell": {"a": 9.909, "b": 7.727, "c": 5.959, "beta": 112.95}, "sites": [["Ba", "2a", 0, 0, 0], ["Sr", "2a", 0.3268, 0, 0.6703], ["As", "2a", 0.664, 0, 0.1252], ["As", "2a", 0.6623, 0, 0.5406], ["As", "4b", 0.0244, 0.2366, 0.5279], ["As", "4b", 0.3027, 0.2302, 0.152]], "relaxed_in": "r²SCAN+rVV10", "starting_structure": "a calculated one from the Open Quantum Materials Database"}, "ground_state": {"method": "r²SCAN+rVV10", "program": "dft", "energy_above_hull_meV_per_atom": 8, "magnetic_order": "none"}, "notes_on_the_results": {"notes": ["The plasma frequency is 1.34 eV along b, 0.84 at 2° from the normal to the bc plane and 0.50 at 2° from c, with a root mean square of 0.96. On their own k-mesh, these sums have 0.065 states per eV and atom at the Fermi level.", "The resistivity times λ is 114 × 10⁻¹⁶ Ω m² along b, 245 at 6° from the normal to the bc plane and 754 at 6° from c, with a harmonic mean of 211.", "In this method it has few carriers, whose number rests on a slight overlap of the bands, so these figures are only rough."]}, "run_times": {"this_property": ["r²SCAN+rVV10 single point with band energies, 7 runs (8 atoms, 245 k-points): from 21 s (bands at 320 k-points) to 80 s (bands at 2,063 k-points) on 16 vCPUs (AMD EPYC), summing to 4.1 min.", "BoltzTraP2, band interpolation and Boltzmann transport, 4 runs (8 atoms, 3 bands): from 2 s (114 irreducible k-points) to 18 s (2,063 irreducible k-points) on 4 vCPUs (AMD EPYC), summing to 26 s.", "Together these used 68 vCPU-minutes."]}}